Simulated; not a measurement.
{"formula": "MgN2I2", "space_group": "C2/m", "property": "electric field gradients and quadrupole couplings", "method": {"name": "r²SCAN+rVV10", "program": "dft", "known_error": "In our tests on 74 crystals, 83 quadrupole couplings of various elements lay typically 10% from the measured ones, and within 25% four times in five, though small ones can be far off."}, "notes": ["The gradients are for atoms at rest. Vzz is the tensor's principal value of largest size. A coupling is the size of eQVzz/h, for the isotope's tabulated quadrupole moment Q (Stone, IAEA, INDC(NDS)-0833, 2021).", "Spin–orbit coupling is left out, which can move the gradients at and beside I. In our tests it moved some heavy elements' by next to nothing, and Bi's in Bi₂Se₃ by over half.", "The remaining notes are on the crystal's structure and ground state.", "The gap in r²SCAN+rVV10 is typically 20 to 30% too narrow, by our tests.", "With spin–orbit coupling a gap in r²SCAN+rVV10 is usually too narrow, so it needn't be nearer the real one than the gap without."], "structure": {"cell": {"a": 7.175, "b": 4.149, "c": 10.142, "beta": 98}, "sites": [["Mg", "2a", 0, 0, 0], ["N", "4i", 0.0603, 0, 0.4724], ["I", "4i", 0.366, 0, 0.1664]], "relaxed_in": "r²SCAN+rVV10", "starting_structure": "a calculated one from the Alexandria database"}, "values": {"sites": {"Mg": {"Vzz_1e21_V_per_m2": -0.019, "asymmetry": 0.03, "isotope": "25Mg", "quadrupole_coupling_size_MHz": 0.091, "highest_NQR_line_MHz": 0.027}, "N": {"Vzz_1e21_V_per_m2": -11.5, "asymmetry": 0.0, "isotope": "14N", "quadrupole_coupling_size_MHz": 5.68, "highest_NQR_line_MHz": 4.26}, "I": {"Vzz_1e21_V_per_m2": -4.39, "asymmetry": 0.04, "Vzz_axis": "at 54° to its shortest bond (to Mg)", "isotope": "127I", "quadrupole_coupling_size_MHz": 73.0, "highest_NQR_line_MHz": 21.9}}}, "ground_state": {"method": "r²SCAN+rVV10", "program": "dft", "energy_above_hull_meV_per_atom": 11, "magnetic_order": "none"}, "notes_on_the_results": {"notes": ["By Löwdin's projections, I's p orbital along the axis of Vzz holds 1.90 electrons, and the two across it 1.87 each on average. These counts move charge from anions to cations, so they compare only between sites with like neighbours, and to about 0.03 electron. In our tests an imbalance of under 0.2 electron followed the gradient poorly."]}, "run_times": {"this_property": ["r²SCAN+rVV10 single point with electric field gradients (5 atoms, 243 k-points): 9 s on 4 vCPUs (AMD EPYC).", "r²SCAN+rVV10 single point (5 atoms, 243 k-points): 16 s on 4 vCPUs (Intel Xeon).", "Together these used 1.7 vCPU-minutes."]}}